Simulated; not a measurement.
{"material": "amorphous Si₃N₄", "defect": "Ti in place of Si", "method": "These results are calculated by density functional theory, in the hybrid HSE06 unless a key names another functional. The film is modelled by 6 periodic cells, with no surface, which were chosen from 32 for a low energy, a wide gap and few dangling bonds. First learned NEP potentials quenched them from the melt at about 20 K/ps and a chosen density, with springs against gas molecules, and the learned PET-MAD-S 1.6 annealed those. r²SCAN then aged each by keeping whichever of over 100 local disturbances lowered it, and r²SCAN+rVV10 relaxed it to zero stress. Plain r²SCAN then relaxed its atoms once more. Each site is a random Si atom of a cell. The film only relaxes about the defect, and isn't melted or annealed with it, so an impurity that was there during growth may be bonded otherwise. Our plane-wave PAW DFT code relaxed each charge at fixed volume and spin, first in r²SCAN (500 eV) from distorted starts and from the neighbouring charges' structures, and then in HSE06 (450 eV) from the best of those, at Γ. Spin–orbit coupling and zero-point motion are left out. Charged cells have Kumagai and Oba's correction, and vertical levels that of Gake et al., both in our own code, with the film's dielectric constants from perturbation theory in r²SCAN, at Γ in one to three of its cells.", "known_error": "In our tests, mostly on vacancies, H and main-group guests in oxides and nitrides, a site's thermodynamic level in HSE06 moved by 0.05 eV in VASP at the same structures (root mean square), by 0.2 in a cell four times as large, and by 0.2 with 60% more starts, which moved a mean of six sites by 0.1. Most hardly moved, and a few by 1 eV or more. Those starts moved HSE06's vertical levels by 0.4 eV, and formation energies in both HSE06 and r²SCAN by 0.2, apart from two sites in Si₃N₄. Where we compared them, HSE06's gaps of such cells lay from about 1.5 eV under measured ones (SiO₂ and AlN) to about 1 over (Nb₂O₅), so whether a level near an edge is in a real film's gap isn't settled.", "check_against_measurements": "We found no measured level of an identified defect in an amorphous nitride. In HSE06, eleven vertical levels in amorphous oxides were 0.9 eV from measured absorption, photoemission and detrapping energies (root mean square), which misses our bar of 0.6, though an absorption also has the attraction that these leave out. The error in a change was 1.2 eV, against 2.1 for predicting none. HSE06's thermodynamic levels in two silicate glasses failed against redox potentials in melts: under 80% of pairs were in order, and changes were worse than predicting none. A melt compensates each charge and these cells don't, and the errors follow the defect's charge, by about 1 eV for each unit.", "definitions": "A level is the Fermi level at which two relaxed charges are equal in energy, whatever barrier lies between them. A vertical level keeps the atoms of its first charge, and has no attraction between electron and hole. Each method's edges are its own highest filled and lowest empty levels of the same cell with nothing added. They can be tail states, and they and the film's own traps can lie on the miscoordinated atoms that a fast quench leaves. U is the level at which a charge gains an electron less that at which it loses one. It is given only at sites where every carrier is on or beside the defect, and the spin on the Ti changes in both steps with no bond between anions made or broken, so its mean needn't be the difference of the mean levels. A carrier counts as spread if under about half of it lies in a sphere of 15 atoms' volume. So small a cell can't hold a shallow, hydrogen-like state. A state with no unpaired electron is spin-restricted. Each method has its own state of each charge, which is the lowest that it found, except that one with a spread carrier has to be 0.7 eV lower to count, and one with a carrier trapped elsewhere 0.5 eV. Charges that weren't tried can be lower, as the film itself can trap further carriers. A bond is any contact within 0.45 Å of the covalent radii's sum that no third atom bridges at over 80°. Formation energies have the Fermi level at the method's own valence edge, and exchange atoms with ω-Ti and Si. They leave out what the glass itself gained, where undoing the defect shows a gain. If the Ti held all the change, its formal valence would be the charge plus 4. An atom's spin or share is that in its Voronoi cell.", "charges_tried": ["+1", "0", "−1", "−2"], "site": "2 of 6", "place_angstrom": [3.05, 5.73, 2.02], "bonds_of_the_Si_that_was_there_in_r2scan": "N at 1.83, N at 1.84, N at 1.85, N at 2.00, N at 2.01 Å", "the_host_cells_atoms_by_number_of_bonds_in_r2scan": {"N": {"2": 1, "3": 60, "4": 3}, "Si": {"4": 46, "5": 2}}, "structure_before_relaxing_made_from_the_r2scan_host": {"lattice_angstrom": [[10.619, -0.158, -0.106], [-0.158, 10.69, -0.141], [-0.106, -0.141, 10.479]], "positions_angstrom": {"N1": [0.55, 4.46, 7.62], "N2": [4.6, 6.64, 1.6], "N3": [0.06, 0.04, 9.48], "N4": [8.17, 7.61, 5.54], "N5": [5.01, 1.41, 7.91], "N6": [9.99, 6.92, 7.73], "N7": [3.79, 0.19, 2.84], "N8": [1.54, 6.43, 2.78], "N9": [5.34, 2.45, 2.53], "N10": [9.63, 4.79, 9.61], "N11": [8.57, 9.39, 0.23], "N12": [2.85, 2.61, 3.83], "N13": [8.96, 4.4, 1.33], "N14": [6.06, 8.9, 1.23], "N15": [9.39, 5.34, 3.94], "N16": [0.97, 1.73, 7.36], "N17": [8.9, 1.53, 7.37], "N18": [7.3, 2.91, 9.3], "N19": [1.65, 4.62, 5.12], "N20": [2.07, 8.1, 8.61], "N21": [0.48, 9.07, 1.73], "N22": [0.34, 3.34, 2.8], "N23": [2.88, 5.61, 7.9], "N24": [4.03, 3.67, 6.18], "N25": [1.42, 6.94, 6.08], "N26": [4.28, 9.87, 5.14], "N27": [3.47, 9.45, 0.34], "N28": [5.15, 1.53, 4.97], "N29": [1.36, 10.52, 4.1], "N30": [-0.05, 8.21, 4.43], "N31": [8.09, 2.64, 3.16], "N32": [10.11, 2.69, 4.92], "N33": [9.4, 1.93, 0.3], "N34": [3.03, 3.09, 8.62], "N35": [6.72, 2.96, 6.47], "N36": [8.3, 8.12, 2.8], "N37": [1.63, 1.11, 1.49], "N38": [6.93, 7.29, 7.66], "N39": [3.98, 5.3, 3.74], "N40": [2.85, 8.22, 4.15], "N41": [4.43, 7.19, 9.51], "N42": [4.89, 9.41, 8.45], "N43": [5.58, 4.73, 8.1], "N44": [5.77, 7.71, 4.06], "N45": [2.2, 6.57, 0.4], "N46": [4.1, 1.62, 0.25], "N47": [9.72, 0.06, 5.54], "N48": [6.36, 5.55, 5.37], "N49": [7.35, 0.08, 9.34], "N50": [6.81, -0.2, 6.52], "N51": [6.74, 5.3, 2.7], "N52": [0.83, 9.57, 6.78], "N53": [9.88, 0.44, 2.74], "N54": [7.0, 0.95, 1.13], "N55": [2.98, 3.95, 1.55], "N56": [4.83, 7.48, 6.45], "N57": [7.17, 5.92, -0.07], "N58": [9.87, 6.99, 0.83], "N59": [8.34, 4.55, 7.32], "N60": [5.41, 4.22, 0.36], "N61": [8.78, 9.35, 7.65], "N62": [2.68, 0.18, 8.81], "N63": [6.59, 10.54, 3.47], "N64": [0.72, 2.88, 10.04], "Si65": [0.19, 9.79, 5.16], "Si66": [4.62, 8.1, 0.63], "Si67": [0.58, 10.62, 2.52], "Si68": [3.36, 0.32, 1.18], "Si69": [1.91, 2.86, 2.38], "Si70": [5.16, 2.37, 6.41], "Si71": [6.01, 0.01, 8.06], "Si72": [3.22, 4.07, 4.69], "Si73": [8.54, 7.73, 7.23], "Si74": [5.89, 0.03, 5.09], "Si75": [6.84, 1.52, 2.72], "Si76": [4.31, 8.19, 5.04], "Si77": [7.69, 1.59, 10.31], "Si78": [8.51, -0.06, 6.72], "Si79": [5.98, 5.63, 1.19], "Si80": [5.6, 5.83, 3.87], "Si81": [3.21, 9.35, 9.07], "Si82": [0.13, 4.29, 4.31], "Si83": [1.45, 7.29, 4.33], "Si84": [6.7, 8.83, 2.92], "Si85": [3.69, 1.57, 9.02], "Si86": [9.71, 1.98, 3.33], "Si87": [8.93, 9.93, 9.21], "Si88": [9.95, 3.58, 0.15], "Si89": [8.23, 4.39, 2.87], "Si90": [1.65, 5.39, 6.66], "Si91": [4.47, 3.08, 1.15], "Si92": [3.94, 4.32, 7.79], "Si93": [1.3, 3.11, 8.44], "Si94": [10.22, 1.64, 6.21], "Si95": [6.99, 10.07, 0.37], "Si96": [4.25, 1.71, 3.57], "Si97": [9.39, 8.5, 1.46], "Si98": [9.09, 7.19, 4.14], "Si99": [6.51, 7.19, 5.89], "Si100": [0.37, 1.46, 0.15], "Si101": [1.14, 0.17, 8.07], "Si102": [8.85, 5.76, 0.32], "Si103": [7.93, 2.86, 7.65], "Si104": [2.77, 6.66, 9.3], "Si105": [0.94, 7.31, 1.36], "Si106": [5.31, 7.75, 8.09], "Si107": [6.71, 4.64, 6.7], "Si108": [2.96, 9.94, 4.0], "Si109": [6.38, 4.36, 9.57], "Si110": [0.9, 7.96, 7.35], "Si111": [9.78, 5.19, 8.0], "Ti112": [3.05, 5.73, 2.02]}}, "gap_in_hse06_ev": 4.48, "gap_in_r2scan_ev": 3.59, "levels": [{"charges": "+1/0", "above_valence_edge_in_hse06_ev": -0.07, "below_conduction_edge_in_hse06_ev": 4.55, "above_valence_edge_in_r2scan_ev": -0.1, "notes_on_hse06": ["Here it lies below the valence edge, so charge +1 is at best metastable.", "Here the spin changes on the atoms beside the Ti, and hardly on the Ti itself."]}, {"charges": "0/−1", "above_valence_edge_in_hse06_ev": 2.86, "below_conduction_edge_in_hse06_ev": 1.62, "above_valence_edge_in_r2scan_ev": 2.52}, {"charges": "−1/−2", "above_valence_edge_in_hse06_ev": 3.76, "below_conduction_edge_in_hse06_ev": 0.72, "above_valence_edge_in_r2scan_ev": 3.56, "notes_on_hse06": ["Here a carrier lies mainly on the film's atoms beyond the defect's first neighbours at charge −2, in a trap that the film has anyway or that the defect made."]}], "vertical_levels": [{"from_charge": "+1", "to_charge": "0", "above_valence_edge_in_hse06_ev": 0.91, "below_conduction_edge_in_hse06_ev": 3.56}, {"from_charge": "0", "to_charge": "−1", "above_valence_edge_in_hse06_ev": 3.54, "below_conduction_edge_in_hse06_ev": 0.93}, {"from_charge": "−1", "to_charge": "0", "above_valence_edge_in_hse06_ev": 2.16, "below_conduction_edge_in_hse06_ev": 2.31}], "states_in_hse06": [{"charge": "+1", "unpaired_electrons": 1, "carriers": "on or beside the defect", "formation_energy_in_r2scan_ev": -1.9, "correction_included_in_hse06_ev": 0.29, "bonds_of_the_added_Ti": "N at 1.95, N at 1.95, N at 2.06, N at 2.07, N at 2.10 Å", "atoms_with_most_spin": [{"atom": "N55", "spin": 0.67, "from_the_added_atom_angstrom": 2.1, "bonds": "Si at 1.75, Si at 1.82, Ti at 2.10 Å"}, {"atom": "N12", "spin": 0.2, "from_the_added_atom_angstrom": 3.6, "bonds": "Si at 1.70, Si at 1.74, Si at 1.75 Å"}], "other_minima": [{"uncorrected_energy_over_this_in_hse06_ev": -0.47, "unpaired_electrons": 1, "carriers": "some trapped elsewhere in the film"}, {"uncorrected_energy_over_this_in_hse06_ev": 0.25, "unpaired_electrons": 1}], "unpaired_electrons_tried_in_either_method": [1], "starts": {"HSE06": 3, "r²SCAN": 13}, "largest_force_ev_per_angstrom": 0.044, "relaxed_positions_of_atoms_that_moved_over_0.15_angstrom": {"N55": [3.0, 3.73, 1.61], "Si69": [1.83, 2.69, 2.4], "Si91": [4.58, 2.97, 1.14]}}, {"charge": "0", "unpaired_electrons": 0, "lowest_of_the_charges_tried_at_fermi_levels": "below 2.86 eV", "formation_energy_in_r2scan_ev": -2.01, "bonds_of_the_added_Ti": "N at 1.95, N at 1.98, N at 1.98, N at 2.10, N at 2.10 Å", "unpaired_electrons_tried_in_either_method": [0], "starts": {"HSE06": 1, "r²SCAN": 6}, "largest_force_ev_per_angstrom": 0.029, "relaxed_positions_of_atoms_that_moved_over_0.15_angstrom": {"N55": [2.97, 3.79, 1.54]}}, {"charge": "−1", "unpaired_electrons": 1, "carriers": "on or beside the defect", "lowest_of_the_charges_tried_at_fermi_levels": "above 2.86 eV and below 3.76 eV", "formation_energy_in_r2scan_ev": 0.51, "correction_included_in_hse06_ev": 0.13, "bonds_of_the_added_Ti": "N at 2.00, N at 2.07, N at 2.08, N at 2.15, N at 2.19 Å", "atoms_with_most_spin": [{"atom": "Ti112", "spin": 0.89}], "other_minima": [{"uncorrected_energy_over_this_in_hse06_ev": 0.61, "unpaired_electrons": 1, "carriers": "some trapped elsewhere in the film"}], "unpaired_electrons_tried_in_either_method": [1], "starts": {"HSE06": 2, "r²SCAN": 8}, "largest_force_ev_per_angstrom": 0.025, "relaxed_positions_of_atoms_that_moved_over_0.15_angstrom": {"N2": [4.75, 6.72, 1.59], "N8": [1.32, 6.46, 2.82], "N45": [2.08, 6.66, 0.3], "N55": [2.97, 3.68, 1.5]}}, {"charge": "−2", "unpaired_electrons": 2, "carriers": "some trapped elsewhere in the film", "lowest_of_the_charges_tried_at_fermi_levels": "above 3.76 eV", "formation_energy_in_r2scan_ev": 4.08, "correction_included_in_hse06_ev": 0.57, "bonds_of_the_added_Ti": "N at 2.00, N at 2.05, N at 2.08, N at 2.15, N at 2.21 Å", "atoms_with_most_spin": [{"atom": "Ti112", "spin": 0.88}, {"atom": "Si95", "spin": 0.53, "from_the_added_atom_angstrom": 6.0, "bonds": "N at 1.73, N at 1.75, N at 1.77, N at 2.12 Å"}], "other_minima": [{"uncorrected_energy_over_this_in_hse06_ev": 0.36, "unpaired_electrons": 0}, {"uncorrected_energy_over_this_in_hse06_ev": 0.57, "unpaired_electrons": 0, "carriers": "on or beside the defect"}], "unpaired_electrons_tried_in_either_method": [0, 2], "starts": {"HSE06": 3, "r²SCAN": 16}, "largest_force_ev_per_angstrom": 0.039, "relaxed_positions_of_atoms_that_moved_over_0.15_angstrom": {"N8": [1.31, 6.47, 2.82], "N14": [6.02, 8.9, 1.41], "N42": [4.85, 9.46, 8.3], "N45": [2.07, 6.66, 0.31], "N49": [7.45, 0.22, 9.19], "N55": [2.97, 3.68, 1.5], "Si95": [6.8, 9.97, 0.29]}}]}